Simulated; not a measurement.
{"formula": "Y2Cu3In", "space_group": "Fmmm", "property": "electric field gradients and quadrupole couplings", "method": {"name": "r²SCAN", "program": "dft", "known_error": "In our tests on 74 crystals, 83 quadrupole couplings of various elements lay typically 10% from the measured ones, and within 25% four times in five, though small ones can be far off."}, "notes": ["The gradients are for atoms at rest. Vzz is the tensor's principal value of largest size. A coupling is the size of eQVzz/h, for the isotope's tabulated quadrupole moment Q (Stone, IAEA, INDC(NDS)-0833, 2021). A site's number counts its element's sites in the structure's order.", "Spin–orbit coupling is left out, which can move the gradients at and beside In. In our tests it moved some heavy elements' by next to nothing, and Bi's in Bi₂Se₃ by over half."], "caution": "Some of these results are doubtful; see the notes after them.", "values": {"sites": {"Y1": {"Vzz_1e21_V_per_m2": -3.66, "asymmetry": 0.4}, "Y2": {"Vzz_1e21_V_per_m2": -3.83, "asymmetry": 0.89}, "Cu1": {"Vzz_1e21_V_per_m2": 4.87, "asymmetry": 0.02, "Vzz_axis": "along a", "isotope": "63Cu", "quadrupole_coupling_size_MHz": 25.9, "highest_NQR_line_MHz": 12.9}, "Cu2": {"Vzz_1e21_V_per_m2": 6.37, "asymmetry": 0.08, "Vzz_axis": "along a", "isotope": "63Cu", "quadrupole_coupling_size_MHz": 33.9, "highest_NQR_line_MHz": 17.0}, "In": {"Vzz_1e21_V_per_m2": 14.3, "asymmetry": 0.2, "isotope": "115In", "quadrupole_coupling_size_MHz": 266, "highest_NQR_line_MHz": 44.2}}}, "structure": {"cell": {"a": 7.268, "b": 8.804, "c": 15.165}, "sites": [["Y", "8f", 0.25, 0.25, 0.25], ["Y", "8g", 0.2362, 0, 0], ["Cu", "8i", 0, 0, 0.162], ["Cu", "16m", 0, 0.2426, 0.0808], ["In", "8i", 0, 0, 0.3352]], "relaxed_in": "r²SCAN", "starting_structure": "a calculated one from the Alexandria database"}, "ground_state": {"method": "r²SCAN", "program": "dft", "energy_above_hull_meV_per_atom": 103, "magnetic_order": "none"}, "notes_on_the_results": {"notes": ["By Löwdin's projections, Cu1's d orbitals hold 9.72 electrons, and dxy + dx²−y² − (dxz + dyz)/2 − dz² is −0.02, with z along the axis of Vzz; Cu2's d orbitals hold 9.73 electrons, and dxy + dx²−y² − (dxz + dyz)/2 − dz² is −0.02, with z along the axis of Vzz. These counts move charge from anions to cations, so they compare only between sites with like neighbours, and to about 0.03 electron. A positive imbalance makes Vzz more positive, but uneven p orbitals, which aren't counted, often outweigh it.", "At Y1, Y2 and In, a coarser mesh of k-points may change the gradient by up to a quarter, or by 0.04 × 10²¹ V/m² where it is small.", "Where the asymmetry is near 1, Vzz's sign and axis say little."]}, "run_times": {"this_property": ["r²SCAN single point with electric field gradients, 2 runs (12 atoms): 20 s (384 k-points) and 32 s (864 k-points) on 16 vCPUs (Intel Xeon).", "r²SCAN single point (12 atoms, 384 k-points): 26 s on 16 vCPUs (Intel Xeon).", "Together these used 21 vCPU-minutes."]}}